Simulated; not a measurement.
{"formula": "Fe4Zn5", "space_group": "I4/mmm", "property": "plasma frequency and Fermi velocity", "method": {"name": "r²SCAN", "program": "The DFT code and BoltzTraP2 26.3.1", "known_error": "In our tests on 28 metals, its plasma frequencies missed the measured ones by 13% in the median and were mostly too high, most of all in the magnets Fe and FeSn, at 1.7 and 2.6 times the measured."}, "notes": ["BoltzTraP2 interpolated the bands from 430 irreducible k-points. The sums over the Fermi surface are at 300 K, without spin–orbit coupling. The plasma frequency is Drude's, unscreened. All electrons are taken to have one mean free path λ, which isn't calculated. Correlations that make electrons heavier are left out.", "These are the figures of the magnetic order that is given, and can change much with that order.", "The remaining notes are on the crystal's structure and ground state.", "r²SCAN puts the magnetic metals Cr, Fe and Co too low in energy beside many of their compounds, so one that has been made can seem unstable, most of all where that element is among its competing phases.", "r²SCAN can give a metal moments that are too large, or that the real one lacks, and can choose the wrong order."], "values": {"plasma_frequency_eV": 6.35, "rms_fermi_velocity_1e5_m_per_s": 7.04, "resistivity_times_mean_free_path_1e-16_ohm_m2": 10.4, "lowest_plasma_frequency_eV": 6.25, "highest_plasma_frequency_eV": 6.53, "resistivity_times_mean_free_path_along_best_axis_1e-16_ohm_m2": 7.94, "resistivity_times_mean_free_path_along_worst_axis_1e-16_ohm_m2": 12.3, "spin_polarisation_of_current_percent": 64}, "structure": {"cell": {"a": 8.429, "c": 3.249}, "sites": [["Fe", "8i", 0.3411, 0, 0], ["Zn", "2a", 0, 0, 0], ["Zn", "8h", 0.3314, 0.3314, 0]], "relaxed_in": "r²SCAN", "starting_structure": "a calculated one from the Open Quantum Materials Database"}, "ground_state": {"method": "r²SCAN", "program": "dft", "energy_above_hull_meV_per_atom": 13, "magnetic_order": "ferromagnetic"}, "notes_on_the_results": {"notes": ["The plasma frequency is 6.25 eV in the ab plane and 6.53 along c, with a root mean square of 6.35.", "The resistivity times λ is 12.3 × 10⁻¹⁶ Ω m² in the ab plane and 7.94 along c, with a harmonic mean of 10.4.", "The mean plasma frequency is 5.74 eV for the majority spin and 2.71 eV for the minority spin, which add in squares. In these sums the two spins have 0.14 and 0.26 states per eV and atom, with root-mean-square velocities of 10.8 and 3.71 × 10⁵ m/s. With one relaxation time, the current's spin polarisation is 64%, in favour of the majority spin."]}, "run_times": {"this_property": ["r²SCAN single point with band energies, 5 runs (9 atoms, 1,080 k-points, spin-polarised): from 15 s (bands at 78 k-points) to 29 s (bands at 320 k-points) on 16 vCPUs (AMD EPYC), summing to 1.8 min.", "BoltzTraP2, band interpolation and Boltzmann transport, 3 runs (9 atoms, 11 bands): from 16 s (210 irreducible k-points) to 23 s (78 irreducible k-points) on 4 vCPUs (AMD EPYC), summing to 60 s.", "Together these used 33 vCPU-minutes."]}}